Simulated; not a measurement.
{"material": "amorphous Zn₀.₉Hf₀.₁O₀.₈N₀.₂ on Ge", "family": "amorphous insulators on silicon, germanium and other cubic channels", "design": {"channel": "Ge", "host": "Zn", "guest": "Hf", "share": 0.1, "nitrogen": 0.2}, "what": "one periodic stack of amorphous Zn₀.₉Hf₀.₁O₀.₈N₀.₂ and Ge(001), with two interfaces", "formula": "Hf9Zn76Ge88N20O80", "method": "A stack is periodic, with two abrupt interfaces on Ge(001), and has no native oxide, interlayer, hydrogen or fixed charge. The insulator has just enough extra anions to take the electrons of the faces' cut bonds. The insulator was melted and quenched between the faces by the learned potential PET-MAD, with every mass set to 25 u, under restraints that keep the channel whole, its back bonds free of anions, the anions apart and the film unpolarised. Then r²SCAN relaxed it for up to about eight steps at one k-point, with the channel's inner planes held, and lined up the two sides by the potentials at their atoms. The insulator's edges are medians over 6 cells of the glass alone, which PET-MAD quenched and r²SCAN relaxed. They are from PBE0 with 1/ε∞ of exact exchange, in one snapshot of PET-MAD's zero-point and 300 K vibrations. The channel's edges are HSE06's at r²SCAN's lattice, with the valence edge raised as spin–orbit coupling raises r²SCAN's. The code is our DFT code, but for the channel's lattice and spin–orbit shift and the glass's ε∞, which are VASP's.", "check_against_measurements": {"summary": "This method failed its check, against internal photoemission from one group on 12 channels and photoemission from seven groups on silicon. Between channels, a change in the insulator's conduction edge over the channel's valence edge was 0.68 eV off (root mean square), where 0.5 was allowed and predicting no change gives 0.70. A change of insulator was 0.69 eV off for electrons, against 0.64, and 0.87 for holes, against 0.92. Without silica, both were about twice as far off as predicting no change. Against internal photoemission, the conduction edges of insulators other than silica lay 0.5 eV too low on silicon, on average, and 0.5 eV too high on germanium. Barriers for holes were 0.7 eV too high on average, and Al₂O₃'s and HfO₂'s on silicon 0.9 to 2.3 eV too high. Nine of the alloy channels weren't compared, SiGe among them. The channel's gap, which the barrier for electrons subtracts, is unchecked, as are the density, the permittivity and the bonds.", "properties": {}}, "caveats": ["The potential feels no long-range field, and it sets where the ions near the interface end up, and so the interface's dipole. Melting eight pairs again in r²SCAN moved their mean barriers by up to 0.7 eV, and the standard errors leave that out.", "A stack has a gap if r²SCAN gives it over 0.3 eV at its one k-point. The others are averaged in, and the mean is unsound if they are the majority.", "By our own rule, a cell is partly crystallised if its cations' strongest Bragg peak is over half a perfect crystal's. Glassy ones have 0.15 to 0.4 of it, and some lie between.", "The hybrid's gaps of these glasses can miss those of real films by about 2 eV either way. Silica's is 9.9 eV against a measured 8.9 (Afanas'ev and Stesmans, 2000)."], "this_stack": {"electron_barrier_ev": 0.09, "hole_barrier_ev": 1.818, "r2scan_gap_at_one_k_point_ev": 0.69}, "mean_of_all_stacks": {"electron_barrier_ev": 0.204, "hole_barrier_ev": 1.706, "percent_with_a_gap": 60.0}, "partly_crystallised": false, "strongest_bragg_peak_of_the_cations": 0.16, "mean_atom_of_the_channel_faces": {"bonds_to_insulator_anions": 2.0, "bonds_to_insulator_cations": 0.062, "bonds_along_the_face": 0.0, "share_with_under_four_bonds": 0.0}, "largest_force_left_ev_angstrom": 0.202, "quench_ps": 15.0, "structure_from_learned_potential": {"lattice_angstrom": [[11.361, 0.0, 0.0], [0.0, 11.361, 0.0], [0.0, 0.0, 34.735]], "sites_fractional": [["Ge", 0.0356, 0.0243, 0.4155], ["Ge", 0.2434, 0.2422, 0.4018], ["Ge", 0.9905, 0.4699, 0.4119], ["Ge", 0.2955, 0.8085, 0.421], ["Ge", 0.4915, 0.0017, 0.3974], ["Ge", 0.7197, 0.2127, 0.4055], ["Ge", 0.5278, 0.537, 0.414], ["Ge", 0.7474, 0.7442, 0.4064], ["Ge", 0.1215, 0.3785, 0.3658], ["Ge", 0.3727, 0.131, 0.3594], ["Ge", 0.1356, 0.8754, 0.3742], ["Ge", 0.3782, 0.644, 0.3743], ["Ge", 0.6233, 0.3806, 0.3718], ["Ge", 0.8827, 0.1181, 0.3698], ["Ge", 0.6281, 0.8714, 0.3646], ["Ge", 0.8884, 0.6222, 0.3714], ["Ge", 0.9984, 0.2488, 0.327], ["Ge", 0.2454, 0.9963, 0.3263], ["Ge", 0.0063, 0.7527, 0.3304], ["Ge", 0.2558, 0.5089, 0.3302], ["Ge", 0.5054, 0.2596, 0.3263], ["Ge", 0.7549, 0.9999, 0.3271], ["Ge", 0.499, 0.7487, 0.3267], ["Ge", 0.7551, 0.5016, 0.3297], ["Ge", 0.125, 0.125, 0.2862], ["Ge", 0.375, 0.375, 0.2862], ["Ge", 0.125, 0.625, 0.2862], ["Ge", 0.375, 0.875, 0.2862], ["Ge", 0.625, 0.125, 0.2862], ["Ge", 0.875, 0.375, 0.2862], ["Ge", 0.625, 0.625, 0.2862], ["Ge", 0.875, 0.875, 0.2862], ["Ge", 0.0, 0.0, 0.2453], ["Ge", 0.25, 0.25, 0.2453], ["Ge", 0.0, 0.5, 0.2453], ["Ge", 0.25, 0.75, 0.2453], ["Ge", 0.5, 0.0, 0.2453], ["Ge", 0.75, 0.25, 0.2453], ["Ge", 0.5, 0.5, 0.2453], ["Ge", 0.75, 0.75, 0.2453], ["Ge", 0.125, 0.375, 0.2044], ["Ge", 0.375, 0.125, 0.2044], ["Ge", 0.125, 0.875, 0.2044], ["Ge", 0.375, 0.625, 0.2044], ["Ge", 0.625, 0.375, 0.2044], ["Ge", 0.875, 0.125, 0.2044], ["Ge", 0.625, 0.875, 0.2044], ["Ge", 0.875, 0.625, 0.2044], ["Ge", 0.0, 0.25, 0.1635], ["Ge", 0.25, 0.0, 0.1635], ["Ge", 0.0, 0.75, 0.1635], ["Ge", 0.25, 0.5, 0.1635], ["Ge", 0.5, 0.25, 0.1635], ["Ge", 0.75, 0.0, 0.1635], ["Ge", 0.5, 0.75, 0.1635], ["Ge", 0.75, 0.5, 0.1635], ["Ge", 0.125, 0.125, 0.1227], ["Ge", 0.375, 0.375, 0.1227], ["Ge", 0.125, 0.625, 0.1227], ["Ge", 0.375, 0.875, 0.1227], ["Ge", 0.625, 0.125, 0.1227], ["Ge", 0.875, 0.375, 0.1227], ["Ge", 0.625, 0.625, 0.1227], ["Ge", 0.875, 0.875, 0.1227], ["Ge", 0.0056, 0.9963, 0.0814], ["Ge", 0.2512, 0.2476, 0.0804], ["Ge", 0.9963, 0.508, 0.0813], ["Ge", 0.2444, 0.7534, 0.0795], ["Ge", 0.4967, 0.0053, 0.0798], ["Ge", 0.7441, 0.2519, 0.0816], ["Ge", 0.5036, 0.4992, 0.0806], ["Ge", 0.7453, 0.752, 0.0796], ["Ge", 0.1291, 0.385, 0.0433], ["Ge", 0.3719, 0.1254, 0.0356], ["Ge", 0.1179, 0.8739, 0.0346], ["Ge", 0.3801, 0.6309, 0.0414], ["Ge", 0.6241, 0.3737, 0.0372], ["Ge", 0.8778, 0.1262, 0.0456], ["Ge", 0.6265, 0.8881, 0.0384], ["Ge", 0.869, 0.6262, 0.0377], ["Ge", 0.9811, 0.2765, 0.0084], ["Ge", 0.2522, 0.9941, 0.9918], ["Ge", 0.965, 0.7689, 0.9936], ["Ge", 0.2774, 0.4826, 0.0031], ["Ge", 0.4883, 0.2609, 0.993], ["Ge", 0.7816, 0.992, 1.0], ["Ge", 0.4773, 0.7805, 0.0005], ["Ge", 0.7634, 0.4837, 0.9952], ["N", 0.482, 0.2269, 0.851], ["O", 0.68, 0.1046, 0.7803], ["O", 0.6994, 0.6326, 0.7171], ["Zn", 0.4147, 0.6651, 0.4802], ["Zn", 0.3575, 0.3993, 0.4791], ["O", 0.6923, 0.9857, 0.4986], ["O", 0.8527, 0.6947, 0.8593], ["Zn", 0.693, 0.8044, 0.4903], ["Zn", 0.5876, 0.4978, 0.68], ["Zn", 0.324, 0.9019, 0.5962], ["Zn", 0.8166, 0.9252, 0.924], ["Zn", 0.1348, 0.2027, 0.9236], ["Zn", 0.8821, 0.5915, 0.5271], ["Zn", 0.3677, 0.5519, 0.7916], ["O", 0.9658, 0.8541, 0.6322], ["N", 0.9878, 0.9982, 0.4655], ["Zn", 0.9837, 0.3841, 0.7744], ["O", 0.9361, 0.415, 0.5167], ["Zn", 0.6129, 0.2468, 0.6334], ["O", 0.8222, 0.5084, 0.577], ["Zn", 0.8343, 0.3403, 0.4755], ["Zn", 0.1278, 0.5826, 0.7494], ["Hf", 0.0389, 0.0883, 0.5219], ["Zn", 0.2074, 0.2884, 0.7617], ["Zn", 0.053, 0.9012, 0.586], ["Zn", 0.4739, 0.9417, 0.4951], ["Zn", 0.6931, 0.6152, 0.8496], ["O", 0.5288, 0.547, 0.5484], ["Zn", 0.1448, 0.4363, 0.8544], ["O", 0.0126, 0.9941, 0.8106], ["O", 0.16, 0.1228, 0.4258], ["Zn", 0.3587, 0.4813, 0.5557], ["O", 0.753, 0.0723, 0.9567], ["Zn", 0.3784, 0.8982, 0.6832], ["O", 0.7176, 0.0713, 0.5959], ["O", 0.1178, 0.4165, 0.737], ["O", 0.5179, 0.7858, 0.5028], ["Zn", 0.9586, 0.8368, 0.4876], ["O", 0.2413, 0.5248, 0.9562], ["O", 0.2475, 0.8998, 0.6457], ["Zn", 0.945, 0.6578, 0.9031], ["Zn", 0.7201, 0.3912, 0.9163], ["Zn", 0.8462, 0.1087, 0.8688], ["Zn", 0.0692, 0.1483, 0.8336], ["Zn", 0.5685, 0.1163, 0.8199], ["Zn", 0.0487, 0.424, 0.6838], ["N", 0.2617, 0.7434, 0.4695], ["N", 0.8631, 0.8757, 0.9741], ["Zn", 0.3039, 0.222, 0.8543], ["Zn", 0.1053, 0.3871, 0.5041], ["Zn", 0.3113, 0.0867, 0.4615], ["Zn", 0.9848, 0.1808, 0.7143], ["Zn", 0.2353, 0.6647, 0.5923], ["O", 0.2454, 0.0601, 0.8565], ["Zn", 0.1371, 0.7988, 0.6708], ["N", 0.423, 0.0376, 0.5798], ["O", 0.2283, 0.3199, 0.8968], ["Zn", 0.8137, 0.5272, 0.6326], ["N", 0.3699, 0.239, 0.7497], ["N", 0.333, 0.5435, 0.6073], ["O", 0.4707, 0.4953, 0.9002], ["Zn", 0.7672, 0.9744, 0.758], ["O", 0.1496, 0.2303, 0.5205], ["Zn", 0.4121, 0.6327, 0.8713], ["N", 0.4809, 0.5132, 0.4641], ["Zn", 0.6361, 0.5061, 0.5892], ["Zn", 0.4643, 0.6506, 0.6244], ["Zn", 0.5614, 0.3143, 0.5391], ["O", 0.5152, 0.7399, 0.9532], ["O", 0.0447, 0.7332, 0.8105], ["Zn", 0.4064, 0.8488, 0.9239], ["Zn", 0.1443, 0.619, 0.4811], ["Zn", 0.9836, 0.7792, 0.7574], ["Zn", 0.8107, 0.2019, 0.7786], ["O", 0.1633, 0.6337, 0.6756], ["O", 0.8736, 0.3741, 0.4239], ["Zn", 0.8686, 0.191, 0.9426], ["O", 0.2918, 0.7422, 0.9001], ["O", 0.4038, 0.4668, 0.688], ["O", 0.8832, 0.1774, 0.5281], ["Zn", 0.7133, 0.7409, 0.7637], ["Zn", 0.6512, 0.0185, 0.6895], ["Zn", 0.1748, 0.6543, 0.9316], ["Zn", 0.3154, 0.3967, 0.6389], ["N", 0.499, 0.4595, 0.8036], ["Zn", 0.4438, 0.3048, 0.7925], ["O", 0.727, 0.6523, 0.5135], ["Zn", 0.0505, 0.0012, 0.7572], ["O", 0.9596, 0.6099, 0.7524], ["Zn", 0.5961, 0.1337, 0.4774], ["O", 0.065, 0.8623, 0.7178], ["Hf", 0.5753, 0.9522, 0.6036], ["O", 0.0233, 0.204, 0.9656], ["Hf", 0.3236, 0.6167, 0.697], ["N", 0.7187, 0.5247, 0.9477], ["Zn", 0.5845, 0.7191, 0.5525], ["O", 0.6428, 0.6423, 0.4267], ["O", 0.0614, 0.8416, 0.8784], ["O", 0.5959, 0.1055, 0.4187], ["Zn", 0.5393, 0.3969, 0.8564], ["O", 0.6998, 0.3681, 0.5121], ["O", 0.2929, 0.8184, 0.8222], ["Zn", 0.2249, 0.8449, 0.5127], ["O", 0.0191, 0.6947, 0.9519], ["O", 0.0916, 0.586, 0.8845], ["Zn", 0.6272, 0.484, 0.7688], ["Zn", 0.309, 0.0858, 0.7422], ["N", 0.6439, 0.879, 0.7286], ["O", 0.5717, 0.7115, 0.8728], ["Zn", 0.4997, 0.1359, 0.9014], ["O", 0.0821, 0.4835, 0.4528], ["O", 0.478, 0.7983, 0.5933], ["Zn", 0.5872, 0.6091, 0.9276], ["Zn", 0.7829, 0.0043, 0.5474], ["N", 0.3595, 0.9315, 0.7376], ["O", 0.3976, 0.3177, 0.535], ["Zn", 0.6222, 0.5261, 0.4981], ["O", 0.6612, 0.3245, 0.5866], ["Zn", 0.1405, 0.9853, 0.8945], ["O", 0.5249, 0.2332, 0.9449], ["N", 0.2849, 0.641, 0.7538], ["Zn", 0.8378, 0.1424, 0.6312], ["O", 0.8658, 0.3613, 0.9852], ["Zn", 0.6181, 0.8851, 0.8651], ["O", 0.2738, 0.5676, 0.8394], ["O", 0.2161, 0.0422, 0.9447], ["O", 0.3631, 0.8808, 0.9801], ["Zn", 0.7781, 0.3263, 0.7013], ["O", 0.7, 0.8469, 0.57], ["Hf", 0.0922, 0.208, 0.6181], ["N", 0.7864, 0.9457, 0.8711], ["O", 0.1954, 0.8068, 0.568], ["O", 0.085, 0.0703, 0.5789], ["O", 0.8936, 0.026, 0.7244], ["N", 0.8832, 0.4514, 0.6739], ["Zn", 0.4558, 0.3081, 0.7088], ["O", 0.6205, 0.3869, 0.7194], ["O", 0.8021, 0.8246, 0.447], ["O", 0.243, 0.4944, 0.5114], ["O", 0.2184, 0.0149, 0.5126], ["Zn", 0.8524, 0.3585, 0.8504], ["O", 0.2631, 0.2153, 0.5981], ["O", 0.1544, 0.3409, 0.651], ["O", 0.321, 0.2717, 0.4447], ["N", 0.3923, 0.9372, 0.4349], ["O", 0.173, 0.2868, 0.819], ["O", 0.7523, 0.1946, 0.4567], ["Zn", 0.2959, 0.8067, 0.7671], ["O", 0.9333, 0.2716, 0.601], ["N", 0.447, 0.7325, 0.6778], ["Zn", 0.3946, 0.1321, 0.627], ["Hf", 0.623, 0.753, 0.6829], ["O", 0.996, 0.117, 0.658], ["O", 0.8947, 0.2098, 0.8266], ["O", 0.374, 0.3703, 0.9825], ["O", 0.4821, 0.9667, 0.8937], ["O", 0.5052, 0.0079, 0.6563], ["O", 0.4548, 0.2734, 0.6506], ["Hf", 0.9251, 0.8648, 0.8391], ["O", 0.9429, 0.9298, 0.54], ["Zn", 0.3432, 0.4122, 0.9246], ["O", 0.7328, 0.5997, 0.794], ["Hf", 0.319, 0.1501, 0.5436], ["O", 0.7175, 0.1764, 0.671], ["Hf", 0.1755, 0.7208, 0.8505], ["O", 0.8025, 0.2578, 0.8981], ["Zn", 0.8216, 0.0321, 0.4664], ["Zn", 0.5127, 0.9266, 0.7619], ["Zn", 0.9572, 0.951, 0.6795], ["O", 0.9791, 0.4513, 0.8249], ["Zn", 0.8164, 0.8348, 0.6091], ["O", 0.0215, 0.1144, 0.8895], ["Hf", 0.833, 0.3327, 0.5576], ["O", 0.1364, 0.1353, 0.7386], ["O", 0.0048, 0.6878, 0.505], ["Zn", 0.3723, 0.9559, 0.8442], ["N", 0.8883, 0.2915, 0.7416], ["O", 0.7083, 0.4468, 0.8615], ["Zn", 0.9098, 0.6023, 0.8115], ["O", 0.5259, 0.9474, 0.8172], ["N", 0.4453, 0.1069, 0.4992], ["N", 0.6393, 0.5945, 0.6378], ["O", 0.6942, 0.874, 0.6475], ["Zn", 0.8543, 0.5585, 0.7141], ["O", 0.8409, 0.838, 0.7855]]}, "structure_after_r2scan": {"lattice_angstrom": [[11.361, 0.0, 0.0], [0.0, 11.361, 0.0], [0.0, 0.0, 34.735]], "sites_fractional": [["Ge", 0.0292, 0.0206, 0.4153], ["Ge", 0.2379, 0.2352, 0.4048], ["Ge", 0.9844, 0.462, 0.414], ["Ge", 0.2945, 0.8091, 0.4206], ["Ge", 0.4871, 0.0001, 0.3962], ["Ge", 0.7209, 0.2081, 0.4053], ["Ge", 0.5236, 0.5358, 0.4151], ["Ge", 0.7377, 0.744, 0.4033], ["Ge", 0.1213, 0.3766, 0.3679], ["Ge", 0.3677, 0.1316, 0.3601], ["Ge", 0.1329, 0.8753, 0.3746], ["Ge", 0.3781, 0.6433, 0.3749], ["Ge", 0.6223, 0.3792, 0.3737], ["Ge", 0.8805, 0.116, 0.3693], ["Ge", 0.623, 0.8727, 0.3625], ["Ge", 0.8848, 0.619, 0.3727], ["Ge", 0.9992, 0.2482, 0.3271], ["Ge", 0.2432, 0.9952, 0.3261], ["Ge", 0.0045, 0.7502, 0.3303], ["Ge", 0.2537, 0.5075, 0.3303], ["Ge", 0.5038, 0.2587, 0.3267], ["Ge", 0.7539, 0.9997, 0.326], ["Ge", 0.4961, 0.7458, 0.3257], ["Ge", 0.7529, 0.499, 0.3298], ["Ge", 0.125, 0.125, 0.2862], ["Ge", 0.375, 0.375, 0.2862], ["Ge", 0.125, 0.625, 0.2862], ["Ge", 0.375, 0.875, 0.2862], ["Ge", 0.625, 0.125, 0.2862], ["Ge", 0.875, 0.375, 0.2862], ["Ge", 0.625, 0.625, 0.2862], ["Ge", 0.875, 0.875, 0.2862], ["Ge", 0.0, 0.0, 0.2453], ["Ge", 0.25, 0.25, 0.2453], ["Ge", 0.0, 0.5, 0.2453], ["Ge", 0.25, 0.75, 0.2453], ["Ge", 0.5, 0.0, 0.2453], ["Ge", 0.75, 0.25, 0.2453], ["Ge", 0.5, 0.5, 0.2453], ["Ge", 0.75, 0.75, 0.2453], ["Ge", 0.125, 0.375, 0.2044], ["Ge", 0.375, 0.125, 0.2044], ["Ge", 0.125, 0.875, 0.2044], ["Ge", 0.375, 0.625, 0.2044], ["Ge", 0.625, 0.375, 0.2044], ["Ge", 0.875, 0.125, 0.2044], ["Ge", 0.625, 0.875, 0.2044], ["Ge", 0.875, 0.625, 0.2044], ["Ge", 0.0, 0.25, 0.1635], ["Ge", 0.25, 0.0, 0.1635], ["Ge", 0.0, 0.75, 0.1635], ["Ge", 0.25, 0.5, 0.1635], ["Ge", 0.5, 0.25, 0.1635], ["Ge", 0.75, 0.0, 0.1635], ["Ge", 0.5, 0.75, 0.1635], ["Ge", 0.75, 0.5, 0.1635], ["Ge", 0.125, 0.125, 0.1227], ["Ge", 0.375, 0.375, 0.1227], ["Ge", 0.125, 0.625, 0.1227], ["Ge", 0.375, 0.875, 0.1227], ["Ge", 0.625, 0.125, 0.1227], ["Ge", 0.875, 0.375, 0.1227], ["Ge", 0.625, 0.625, 0.1227], ["Ge", 0.875, 0.875, 0.1227], ["Ge", 0.0049, 0.9968, 0.0814], ["Ge", 0.2511, 0.2469, 0.0813], ["Ge", 0.9978, 0.5053, 0.0822], ["Ge", 0.2452, 0.7521, 0.0805], ["Ge", 0.4983, 0.0019, 0.0806], ["Ge", 0.7446, 0.2528, 0.081], ["Ge", 0.5062, 0.496, 0.0803], ["Ge", 0.7449, 0.7527, 0.0805], ["Ge", 0.1278, 0.3813, 0.0437], ["Ge", 0.3701, 0.1196, 0.0377], ["Ge", 0.118, 0.8701, 0.0354], ["Ge", 0.3793, 0.6278, 0.0429], ["Ge", 0.6284, 0.3746, 0.034], ["Ge", 0.8779, 0.1272, 0.0447], ["Ge", 0.6281, 0.887, 0.038], ["Ge", 0.8708, 0.6268, 0.0403], ["Ge", 0.9825, 0.275, 0.0073], ["Ge", 0.2576, 0.9837, 0.9941], ["Ge", 0.9651, 0.7629, 0.9956], ["Ge", 0.276, 0.4809, 0.0048], ["Ge", 0.4833, 0.252, 0.9952], ["Ge", 0.7844, 0.9914, 0.9997], ["Ge", 0.4811, 0.7711, 0.002], ["Ge", 0.777, 0.4904, 0.994], ["N", 0.4769, 0.2098, 0.8531], ["O", 0.6722, 0.0831, 0.7826], ["O", 0.6871, 0.611, 0.7201], ["Zn", 0.4136, 0.6662, 0.4816], ["Zn", 0.3542, 0.3931, 0.4805], ["O", 0.6883, 0.9669, 0.5016], ["O", 0.8445, 0.6784, 0.8627], ["Zn", 0.6736, 0.7812, 0.4848], ["Zn", 0.573, 0.4729, 0.6814], ["Zn", 0.324, 0.8852, 0.5978], ["Zn", 0.8121, 0.9107, 0.9254], ["Zn", 0.1522, 0.1876, 0.9266], ["Zn", 0.8748, 0.5822, 0.5213], ["Zn", 0.3594, 0.5325, 0.7952], ["O", 0.972, 0.8371, 0.6339], ["N", 0.9854, 0.9879, 0.4658], ["Zn", 0.9748, 0.3721, 0.7741], ["O", 0.9305, 0.4157, 0.5195], ["Zn", 0.6083, 0.2327, 0.6345], ["O", 0.8051, 0.4937, 0.5794], ["Zn", 0.8426, 0.309, 0.4789], ["Zn", 0.1193, 0.5641, 0.7518], ["Hf", 0.0373, 0.0854, 0.5209], ["Zn", 0.1972, 0.2705, 0.7643], ["Zn", 0.0553, 0.8919, 0.5863], ["Zn", 0.4965, 0.9518, 0.5195], ["Zn", 0.6849, 0.6005, 0.8499], ["O", 0.5236, 0.5395, 0.5502], ["Zn", 0.1375, 0.4189, 0.8574], ["O", 0.0043, 0.9774, 0.8141], ["O", 0.1409, 0.1277, 0.4263], ["Zn", 0.3572, 0.4739, 0.5571], ["O", 0.7634, 0.0666, 0.9552], ["Zn", 0.3646, 0.8737, 0.6855], ["O", 0.7215, 0.0416, 0.5969], ["O", 0.1111, 0.3982, 0.7382], ["O", 0.5113, 0.7868, 0.5083], ["Zn", 0.972, 0.8324, 0.4893], ["O", 0.2453, 0.5149, 0.957], ["O", 0.2395, 0.8625, 0.6458], ["Zn", 0.9075, 0.6116, 0.9116], ["Zn", 0.7446, 0.3879, 0.9171], ["Zn", 0.8039, 0.0958, 0.8658], ["Zn", 0.0506, 0.1345, 0.8371], ["Zn", 0.5572, 0.0963, 0.8214], ["Zn", 0.0488, 0.4296, 0.6825], ["N", 0.2602, 0.7417, 0.469], ["N", 0.8623, 0.869, 0.9762], ["Zn", 0.2975, 0.2066, 0.8547], ["Zn", 0.0996, 0.3866, 0.5068], ["Zn", 0.3342, 0.0793, 0.4641], ["Zn", 0.9791, 0.169, 0.7158], ["Zn", 0.2343, 0.6554, 0.5886], ["O", 0.2467, 0.0437, 0.8602], ["Zn", 0.1178, 0.7678, 0.6697], ["N", 0.4277, 0.0154, 0.5783], ["O", 0.2339, 0.308, 0.8987], ["Zn", 0.8, 0.5135, 0.6348], ["N", 0.3602, 0.2202, 0.7524], ["N", 0.3215, 0.5331, 0.609], ["O", 0.4778, 0.4797, 0.9038], ["Zn", 0.7609, 0.9549, 0.7593], ["O", 0.1472, 0.2299, 0.5252], ["Zn", 0.4016, 0.6102, 0.8762], ["N", 0.475, 0.5106, 0.4651], ["Zn", 0.6219, 0.4791, 0.5906], ["Zn", 0.4563, 0.6331, 0.6264], ["Zn", 0.5548, 0.259, 0.5348], ["O", 0.5157, 0.7212, 0.9554], ["O", 0.0363, 0.7152, 0.813], ["Zn", 0.3993, 0.8263, 0.9257], ["Zn", 0.1465, 0.6147, 0.4805], ["Zn", 0.9777, 0.7607, 0.7594], ["Zn", 0.7969, 0.1861, 0.7774], ["O", 0.1421, 0.6019, 0.6812], ["O", 0.8705, 0.3652, 0.4278], ["Zn", 0.9013, 0.1553, 0.9339], ["O", 0.2815, 0.7217, 0.9031], ["O", 0.3913, 0.4452, 0.6898], ["O", 0.8931, 0.1856, 0.5237], ["Zn", 0.7065, 0.7242, 0.7658], ["Zn", 0.6465, 0.9994, 0.6911], ["Zn", 0.1558, 0.6311, 0.9331], ["Zn", 0.3084, 0.3785, 0.6382], ["N", 0.4949, 0.4424, 0.806], ["Zn", 0.4382, 0.2878, 0.7945], ["O", 0.7181, 0.6365, 0.5113], ["Zn", 0.039, 0.9864, 0.7607], ["O", 0.9514, 0.5911, 0.7549], ["Zn", 0.6046, 0.1156, 0.4752], ["O", 0.0579, 0.8408, 0.7188], ["Hf", 0.5771, 0.9286, 0.607], ["O", 0.033, 0.2001, 0.9665], ["Hf", 0.3105, 0.5936, 0.6989], ["N", 0.7528, 0.5363, 0.9432], ["Zn", 0.5899, 0.7013, 0.5537], ["O", 0.6313, 0.6506, 0.4272], ["O", 0.0566, 0.8297, 0.8803], ["O", 0.591, 0.1049, 0.4176], ["Zn", 0.5386, 0.3787, 0.8589], ["O", 0.693, 0.3466, 0.5127], ["O", 0.2825, 0.7953, 0.8248], ["Zn", 0.2334, 0.8491, 0.511], ["O", 0.0077, 0.679, 0.955], ["O", 0.0697, 0.5671, 0.8874], ["Zn", 0.6201, 0.4678, 0.7696], ["Zn", 0.3006, 0.0666, 0.7445], ["N", 0.637, 0.8594, 0.7304], ["O", 0.5634, 0.6936, 0.8746], ["Zn", 0.482, 0.1155, 0.9031], ["O", 0.0788, 0.4779, 0.4544], ["O", 0.4786, 0.7804, 0.5965], ["Zn", 0.598, 0.6005, 0.9264], ["Zn", 0.7814, 0.9656, 0.549], ["N", 0.3486, 0.9114, 0.7398], ["O", 0.3908, 0.3142, 0.5376], ["Zn", 0.6133, 0.5014, 0.5006], ["O", 0.6489, 0.2996, 0.5857], ["Zn", 0.1384, 0.9704, 0.8961], ["O", 0.494, 0.2197, 0.946], ["N", 0.2784, 0.6192, 0.7559], ["Zn", 0.8322, 0.1257, 0.631], ["O", 0.8803, 0.373, 0.9848], ["Zn", 0.6084, 0.8662, 0.8666], ["O", 0.2644, 0.5471, 0.8434], ["O", 0.2196, 0.0288, 0.947], ["O", 0.3673, 0.8706, 0.9821], ["Zn", 0.7721, 0.3124, 0.7008], ["O", 0.7041, 0.819, 0.5748], ["Hf", 0.0826, 0.1954, 0.6189], ["N", 0.7751, 0.93, 0.8726], ["O", 0.198, 0.8002, 0.5656], ["O", 0.0847, 0.0614, 0.5782], ["O", 0.8889, 0.0111, 0.7265], ["N", 0.8776, 0.4396, 0.6751], ["Zn", 0.4442, 0.2857, 0.7104], ["O", 0.6111, 0.3653, 0.7209], ["O", 0.7848, 0.8276, 0.4445], ["O", 0.2393, 0.4916, 0.5127], ["O", 0.2256, 0.0193, 0.5111], ["Zn", 0.847, 0.3413, 0.8496], ["O", 0.263, 0.1932, 0.6018], ["O", 0.1444, 0.3311, 0.6494], ["O", 0.3178, 0.2562, 0.4486], ["N", 0.389, 0.9389, 0.4337], ["O", 0.1616, 0.266, 0.8221], ["O", 0.7591, 0.1712, 0.4549], ["Zn", 0.2864, 0.7855, 0.7695], ["O", 0.9213, 0.2529, 0.6012], ["N", 0.4369, 0.71, 0.6814], ["Zn", 0.3998, 0.1117, 0.6272], ["Hf", 0.6132, 0.7296, 0.6854], ["O", 0.9933, 0.1024, 0.6591], ["O", 0.8781, 0.1891, 0.8269], ["O", 0.374, 0.3666, 0.9875], ["O", 0.475, 0.9461, 0.896], ["O", 0.4995, 0.9863, 0.658], ["O", 0.4501, 0.2559, 0.6523], ["Hf", 0.917, 0.8449, 0.8424], ["O", 0.947, 0.9241, 0.5406], ["Zn", 0.3521, 0.3924, 0.9283], ["O", 0.7269, 0.5824, 0.7955], ["Hf", 0.3119, 0.1515, 0.5457], ["O", 0.7127, 0.1573, 0.6712], ["Hf", 0.1637, 0.7011, 0.8543], ["O", 0.8045, 0.2448, 0.899], ["Zn", 0.8132, 0.9998, 0.4636], ["Zn", 0.5039, 0.9062, 0.7629], ["Zn", 0.9629, 0.94, 0.682], ["O", 0.9736, 0.4333, 0.8255], ["Zn", 0.8185, 0.8131, 0.6147], ["O", 0.0243, 0.1045, 0.8944], ["Hf", 0.8226, 0.3272, 0.5584], ["O", 0.1272, 0.1174, 0.7409], ["O", 0.0026, 0.6806, 0.5042], ["Zn", 0.3637, 0.9322, 0.8461], ["N", 0.8781, 0.2781, 0.7424], ["O", 0.7063, 0.4324, 0.8629], ["Zn", 0.9035, 0.5862, 0.8152], ["O", 0.5159, 0.9275, 0.8186], ["N", 0.4646, 0.1158, 0.5055], ["N", 0.6259, 0.5713, 0.6401], ["O", 0.6921, 0.8518, 0.6514], ["Zn", 0.8441, 0.5398, 0.717], ["O", 0.8355, 0.8207, 0.7876]]}, "definitions": "The barrier for holes is the channel's valence edge less the insulator's, and that for electrons is the insulator's conduction edge less the channel's. By our own rule, the glass's valence edge passes over one filled level for every 20 anions, which in oxides usually puts it 0.2 to 0.7 eV under the highest, and with nitrogen can put it further. Its conduction edge passes over up to as many empty levels that are spread over fewer than ten atoms.", "run_times": ["r²SCAN and HSE06 on the channel's crystal in our DFT code (8 atoms): 44 s on 16 vCPUs (Intel Xeon).", "melt, quench and vibrations of the glass with PET-MAD, 6 runs (140 atoms): 2,527 to 3,465 s each on 4 vCPUs (AMD EPYC).", "r²SCAN relaxation of the glass in our DFT code, 6 runs (140 atoms): 494 to 1,724 s each on 16 vCPUs (AMD EPYC, Intel Xeon).", "levels of the glass in our DFT code, once with HSE06 and twice with dielectric-dependent PBE0, 6 runs (140 atoms): 813 to 2,065 s each on 16 vCPUs (AMD EPYC, Intel Xeon).", "melt and quench of the insulator on the channel with PET-MAD, 10 runs (273 atoms): 650 to 1,771 s each on 16 vCPUs (AMD EPYC, Intel Xeon).", "r²SCAN relaxation of the stack in our DFT code, 10 runs (273 atoms): 376 to 1,138 s each on 16 vCPUs (Intel Xeon)."]}